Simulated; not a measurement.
{"formula": "Ba2CuSi2O7", "space_group": "P-42_1m", "property": "core-level shift in X-ray photoemission", "of": {"line": "Ba 3d", "reference": "barium, in space group 229"}, "method": {"name": "r²SCAN without spin–orbit coupling, with a core electron taken out of one atom in a supercell of 48 atoms, and the valence electrons relaxed (ΔSCF). Our own script subtracts the reference crystal's result", "program": "VASP 6.6.1, with our DFT code and pydefect 0.10.1 for a charged supercell's images", "known_error": "Our only tests on magnets were ten lines of Fe, Co, Ni, NiO, Co₃Sn₂S₂, CuBi₂O₄ and VN (to which r²SCAN gives moments), of which divalent Cu's lay 1.5 eV below the measured one, and the others from 0.7 below to 0.4 above, while in ionic oxides without moments most lines were about 1 eV too high."}, "notes": ["The spins were started in the crystal's antiferromagnetic order. The reference, barium, is calculated with no moments allowed, so any shift includes what the moments themselves do.", "The hole leaves the supercell charged. The screening part includes a correction of +0.69 eV for its periodic images, with the electrons' permittivity of 3.1 to 3.5 that our DFT code gives in PBEsol+U.", "Counted from the valence band's top, as the known error's measurements of such crystals are too, a shift tells as much of that top as of the atom's charge. Counted from the Fermi level, as most spectra are, the line would lie higher by up to that top's real distance from the conduction band. The top is r²SCAN's, whose error differs between kinds of state, so a small shift between two crystals with unlike tops may be the functional's.", "A positive shift is a higher binding energy than the reference's. The initial-state part is from the level's depth in the ground state, and the screening part is positive where the hole is screened less well than in the reference. Satellites, vibrations and surfaces are left out.", "The level's depth is from the crystal's own cell, and the screening part from two runs of the supercell with the same settings, with the hole and without. There the hole's atom is a species of its own, and the others may have softer PAW files.", "The reference was calculated at its measured structure.", "The remaining notes are on the crystal's structure and ground state.", "r²SCAN can choose the wrong magnetic order, or give one to a crystal that really has none."], "caution": "The crystal's structure or ground state is in some doubt; see the notes after the results.", "values": {"binding_energy_from_the_valence_band_top_eV": 778.62, "binding_energy_shift_eV": -1.88, "initial_state_part_eV": -4.09, "screening_part_eV": 2.21, "counted_from": "the valence band's top", "reference_counted_from": "the Fermi level"}, "structure": {"cell": {"a": 8.331, "c": 5.28}, "sites": [["Ba", "4e", 0.1671, 0.6671, 0.4918], ["Cu", "2a", 0, 0, 0], ["Si", "4e", 0.3658, 0.8658, 0.0235], ["O", "2c", 0, 0.5, 0.8716], ["O", "4e", 0.3662, 0.8662, 0.72], ["O", "8f", 0.0788, 0.1974, 0.846]], "relaxed_in": "r²SCAN", "starting_structure": "a measured one from the Crystallography Open Database"}, "ground_state": {"method": "r²SCAN", "program": "our DFT code", "energy_above_hull_meV_per_atom": 25, "magnetic_order": "antiferromagnetic"}, "notes_on_the_results": {"notes": ["The remaining notes are on the crystal's structure and ground state.", "Without a U, the gap in r²SCAN of a compound with moments on an open d shell can be several times too narrow."]}, "run_times": {"this_property": ["Our DFT code, PBEsol+U DFPT permittivity and Born charges with their ground state (24 atoms, 54 k-points, further k-points of its own for the field's response, spin-polarised): 58 s on 16 vCPUs (AMD EPYC).", "pydefect, image-charge correction: 1 s on 4 vCPUs (Intel Xeon).", "Its runs, timed or not, include those on its reference."]}}